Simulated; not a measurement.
{"formula": "K2PuW3O12", "space_group": "R-3m", "property": "magnetic ordering temperature, exchange couplings and magnons", "method": {"name": "r²SCAN+U (U = 1 eV on Pu and 3 eV on W) fit to collinear orders' energies, with a classical Monte Carlo", "program": "The DFT code and UppASD 6.0.2", "known_error": "Our tests had too few crystals with such spins to give its error."}, "notes": ["The couplings are from the energies of collinear orders, with the relaxed crystal held. 6 runs were made, in cells of up to 36 atoms. The k-meshes have 18 to 25 points. The order's distortion, which is averaged out of the structure, is left out of these runs too. It lowers the calculated order, so the model can understate that order's stability and its ordering temperature.", "The Curie–Weiss temperature is much rougher than an ordering temperature, and can have the wrong sign where couplings compete.", "With the same couplings, quantum spins S would have mean-field and Curie–Weiss temperatures (S + 1)/S times as large as these classical ones.", "With a U the couplings and magnons may still be too strong. Classical spins order too low, which can hide that in the temperature.", "The remaining notes are on the crystal's structure and ground state.", "An order of f orbitals can distort a crystal far more here than it really does.", "With spin–orbit coupling a gap in r²SCAN+U is usually too narrow, so it needn't be nearer the real one than the gap without.", "r²SCAN+U can choose the wrong magnetic order, or give one to a crystal that really has none."], "caution": "Some of these results are doubtful; see the notes after them.", "structure": {"cell": {"a": 7.378, "c": 18.616}, "sites": [["K", "6c", 0, 0, 0.3441], ["Pu", "3a", 0, 0, 0], ["W", "9d", 0.5, 0, 0.5], ["O", "18h", 0.1207, 0.8793, 0.1784], ["O", "18h", 0.1442, 0.8558, 0.9336]], "relaxed_in": "r²SCAN+U (U = 1 eV on Pu and 3 eV on W)", "starting_structure": "a calculated one from the Alexandria database"}, "values": {"neel_temperature_K": null}, "ground_state": {"method": "r²SCAN+U", "program": "dft", "energy_above_hull_meV_per_atom": 80, "magnetic_order": "antiferromagnetic"}, "notes_on_the_results": {"notes": ["The fit is too poor for any of the figures below to be given as a value. Such a misfit comes from couplings of more than two spins, from orbitals that are filled differently in different orders, or from longer couplings than could be fitted.", "They are fitted to E = −Σ J e·e over pairs of unit vectors, so a positive J favours parallel spins. There are 2 couplings, out to 7.5 Å, which take in those of longer bonds. Of the couplings, 1 is too small to tell from none, and taken as none. The fit misses the energies by 0.39 meV per spin, where those energies span 1.6 meV per spin. The spins are Pu 4.0 μB, by the orders' net moments. Spin–orbit coupling is left out, and the functional describes the f moments of Pu badly, so what follows may be far from the truth.", "The chief couplings in meV, each with the first atom's number of such neighbours and how their spins lie: Pu–Pu −0.21 (6 at 7.53 Å, opposed).", "All of one atom's couplings add up to: Pu +1.24 meV. In such a sum each counts as positive where it favours this order. In the model, parallel spins lie 1.2 meV per spin above this order, with the structure held.", "In the model this order is stable against every small turn, so no spiral, canting or other order lies lower.", "In a classical Monte Carlo (UppASD) it orders at 3.5 K, against 4.8 K in mean field. The Curie–Weiss temperature is −4.8 K for these classical spins.", "Magnons, by UppASD's linear spin-wave theory without anisotropy: their band is 0.62 meV wide, and long waves travel at 0.58 km/s in the fastest direction and 0.28 in the slowest.", "The remaining notes are on the crystal's structure and ground state.", "The ground state's moments on plutonium are the spins alone, without the orbital moments that spin–orbit coupling brings. The real moments on plutonium, and their order, may be quite different, or they may vanish.", "The spins lie 7.4 Å or more apart and hardly couple, so they would be paramagnetic at all but the lowest temperatures.", "An order of the f orbitals strains the crystal by up to 1.0% and shifts atoms by up to 0.10 Å, which is averaged out in the structure that is given.", "The ground state's band edges weren't searched for again with spin–orbit coupling, so its gap with that may be too wide."]}, "run_times": {"this_property": ["r²SCAN+U single point, 6 runs (36 atoms, spin-polarised): from 17 s to 53 s (both of those: 18 k-points) on 16 vCPUs, summing to 3.4 min.", "UppASD, classical Heisenberg Monte Carlo temperature scan with the model's ground state and spin waves (2 spins and 6 couplings per cell, supercells of some thousands of spins): 24 s on 16 vCPUs (AMD EPYC).", "Together these used 61 vCPU-minutes."]}}